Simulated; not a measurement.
{"property": "how strain changes a hop's barrier", "host": "zinc-blende InP", "formula": "InP", "defect": "an interstitial Ta", "symbol": "Ta_i", "method": "Plane-wave PAW DFT, in a supercell of 256 sites with one k-point away from Γ, Gaussian smearing of 0.01 eV and no symmetry, at 0 K and without vibrations, dispersion or spin–orbit coupling. The starts are the lowest form and the highest saddle of the lowest path for long-range travel that a search with elastic bands had found in r²SCAN, without strain and with an older build. r²SCAN relaxed the atoms to 0.005 eV/Å without strain, and to 0.01 at each strain of the series. The saddle, to twice those forces, came from a minimum-mode search that tested its curvature and order once but not its ends, and was mostly followed by relaxations across that mode and our own Newton steps along it. HSE06 and PBEsol each moved the atoms again, without strain. Each method has its own lattice and elastic constants, and its cutoff's middle is 450 eV in r²SCAN, 390 eV in HSE06 and 390 eV in PBEsol. Each relaxed cell was searched for lower electronic states, with an open shell's net spin held. A strained one starts from the unstrained structure and magnetic order, so another form may come lower under strain. Dipoles come from the stress less the perfect supercell's, averaged over the defect's own symmetry. Charged formation energies have Kumagai and Oba's correction, with r²SCAN's static permittivity and its slope in the strain. Their dipoles take the band edge's own slope, in place of the program's estimated offset. A barrier is a plain difference of energies.", "known_error": "This kind missed its check against measurements. The main methods missed five measured migration volumes, all small, by 93% of their mean size on average. Only one was in a host with a gap, germanium, where r²SCAN has the right sign but over twice the size. No saddle's anisotropy was checked. A migration volume can depend on the supercell's size, mostly in oxides and Ge. In r²SCAN a larger supercell changed 13 of 77 migration volumes by over 10% and 0.5 Å³, with a median of 19% among those. Ten of them were among the 32 in oxides, and two among the five in Ge.", "definitions": "Strain and stress are positive in tension. The conventional cell's a lies along x and its b in the plane of x and y, and tensors are listed as xx, yy, zz, yz, xz and xy. The elastic dipole is minus the formation energy's slope in the strain, with the atoms' chemical potentials fixed. The relaxation volume is that energy's slope in the pressure, where 1 Å³ is 6.24 meV/GPa. It's the crystal's change of volume at a fixed number of sites. An atom's listed neighbours are only its nearest, and may leave out bonds that are over about a tenth longer. A charged defect's values depend on where its electrons go, and have the Fermi level tied to the valence band's top unless they name the conduction band. Where a strain splits either edge, dipoles and slopes take its mean. The barrier is the saddle's energy over the lowest form's, which needn't lie beside it, and leaves out the defect's formation. The migration dipole is the saddle's less the mean over the lowest form's orientations, and a positive migration volume means that pressure raises the barrier. Under biaxial strain the crystal is a film on the named plane with a free face, and under uniaxial stress a bar along the named direction with free sides, both by linear elasticity. Slopes are for the printed orientation under each equivalent plane or direction. The series takes at each sign the one that lowers the energy most, as if the defect could turn, and does so for the form and the saddle separately, so it gives the easiest copy of this hop, which needn't be enough for long-range travel. The barrier's slopes hold only while a strain splits the lowest form's orientations by less than kT.", "notes": ["This charge needn't be the stable one at a given Fermi level."], "host_crystal": {"space_group": "F-43m", "a_b_c_Å": {"r²SCAN": [5.907, 5.907, 5.907], "HSE06": [5.902, 5.902, 5.902], "PBEsol": [5.878, 5.878, 5.878]}, "volume_per_atom_Å3": {"r²SCAN": 25.76, "HSE06": 25.7, "PBEsol": 25.39}, "bulk_modulus_GPa": {"r²SCAN": 68, "HSE06": 69, "PBEsol": 67}, "elastic_constants_in_r²SCAN_GPa": {"C11": 98, "C12": 53, "C44": 46}, "band_gap_eV": {"r²SCAN": 1.03, "HSE06": 1.36, "PBEsol": 0.57}, "gap_under_pressure_meV_per_GPa": {"r²SCAN": 85.5, "HSE06": 88.5, "PBEsol": 80.2}}, "lowest_form": {"charge": 4, "net_spin_μB": 1, "structure_in_r²SCAN": {"point_group_within_0.04_Å": "m", "in_words": "One Ta lies between the sites, with 4 P at 2.40 to 2.49 Å and 6 In at 3.17 to 3.28 Å. The largest moments, in μB, are 0.48 on Ta.", "nearest_atoms_Å": ["Ta 0.00 0.00 0.00", "P -1.43 -1.36 1.38", "P 1.38 -1.36 -1.43", "P -1.41 1.47 -1.41", "P 1.39 1.53 1.39", "In 0.05 0.07 3.16", "In 3.16 0.07 0.05", "In 0.00 -3.17 0.00", "In -0.06 0.07 -3.21", "In -3.21 0.07 -0.06", "In 0.03 3.28 0.03"]}, "Bader_charges_and_volumes_in_r²SCAN": "Ta +1.41 e and 16.9 Å³; the perfect host's In +0.98 e and 21.6 Å³; the perfect host's P -0.98 e and 30.0 Å³", "elastic_dipole_eV": {"r²SCAN": [14.6, 15.5, 14.6, -0.4, 0.4, -0.4], "HSE06": [14.8, 16.6, 14.8, 0.0, 0.2, 0.0], "PBEsol": [13.9, 13.9, 13.9, -0.8, 0.8, -0.8]}, "relaxation_volume_Å3": {"r²SCAN": 35.0, "HSE06": 35.6, "PBEsol": 33.4}, "relaxation_volume_with_the_Fermi_level_at_the_conduction_band_Å3": {"r²SCAN": 89.7, "HSE06": 92.4, "PBEsol": 84.8}}, "saddle": {"charge": 4, "net_spin_μB": 1, "structure_in_r²SCAN": {"point_group_within_0.04_Å": "3m", "in_words": "One Ta lies between the sites, with 3 P at 2.40 Å and 3 In at 2.93 Å. The host's other largest moves are In by 0.50 Å, In by 0.50 Å and In by 0.50 Å. The largest moments, in μB, are 0.81 on Ta.", "nearest_atoms_Å": ["Ta 0.00 0.00 0.00", "P -0.67 -2.20 0.67", "P 2.20 0.67 0.67", "P -0.67 0.67 -2.20", "In -2.65 -0.89 -0.89", "In 0.89 2.65 -0.89", "In 0.89 -0.89 2.65"]}, "Bader_charges_and_volumes_in_r²SCAN": "Ta +1.31 e and 18.8 Å³", "elastic_dipole_eV": {"r²SCAN": [17.2, 17.2, 17.2, -0.7, 0.7, 0.7], "HSE06": [17.4, 17.4, 17.4, -0.8, 0.8, 0.8], "PBEsol": [16.2, 16.2, 16.2, -0.9, 0.9, 0.9]}, "relaxation_volume_Å3": {"r²SCAN": 40.3, "HSE06": 40.3, "PBEsol": 38.9}, "relaxation_volume_with_the_Fermi_level_at_the_conduction_band_Å3": {"r²SCAN": 95.0, "HSE06": 97.1, "PBEsol": 90.3}}, "hop": {"largest_moves_between_its_ends": "Ta by (-1.5, 1.0, 1.5) Å", "barrier_eV": {"r²SCAN": 1.88, "HSE06": 2.01, "PBEsol": 1.98}, "migration_dipole_eV": {"r²SCAN": [2.3, 2.3, 2.3, -0.7, 0.7, 0.7], "HSE06": [2.0, 2.0, 2.0, -0.8, 0.8, 0.8], "PBEsol": [2.3, 2.3, 2.3, -0.9, 0.9, 0.9]}, "migration_volume_Å3": {"r²SCAN": 5.3, "HSE06": 4.7, "PBEsol": 5.5}, "slopes_of_the_barrier": {"meV_per_%_of_biaxial_strain": {"(0 0 1), (0 1 0), (1 0 0)": {"r²SCAN": -21, "HSE06": -19, "PBEsol": -20}}, "meV_per_%_of_strain_under_uniaxial_stress": {"[1 1 0], [0 1 -1], [1 0 1]": {"r²SCAN": -18, "HSE06": -18, "PBEsol": -19}, "[1 -1 0], [1 0 -1], [0 1 1]": {"r²SCAN": -3, "HSE06": -1, "PBEsol": 0}}}, "classical_rates_with_an_assumed_prefactor_of_1e13_per_s": {"at_400_°C": {"log10_of_hops_per_s": {"r²SCAN": -1.0, "HSE06": -2.0, "PBEsol": -1.8}, "factor_at_1_GPa_of_pressure": {"r²SCAN": 0.57, "HSE06": 0.61, "PBEsol": 0.55}, "range_of_the_methods_in_decades": 1.0}}}, "agreement_of_the_methods": "Each of the defect's volumes and slopes has 3 methods. Of the 7 that aren't close to zero, they agree on every sign, and their range is a median 8% of the largest size.", "series_in_r²SCAN": {"hydrostatic_pressure": {"volume_change_%": [-1.5, 0.0, 1.5], "pressure_GPa": [1.06, 0.0, -0.99], "lowest_form": {"mean_distance_from_Ta_to_its_4_nearest_P_Å": [2.439, 2.444, 2.449]}, "saddle": {"mean_distance_from_Ta_to_its_3_nearest_P_Å": [2.39, 2.395, 2.399]}, "barrier_eV": [1.911, 1.876, 1.843]}, "biaxial_strain_on_(0 0 1)_unless_another_is_named": {"strain_%": [-2.0, -1.0, 0.0, 1.0, 2.0], "stress_GPa": [-1.98, -0.96, 0.0, 0.9, 1.75], "volume_change_per_unit_strain": 0.91, "lowest_form": {"plane": ["(0 1 0)", "(0 1 0)", null, "(0 0 1)", "(0 0 1)"], "mean_distance_from_Ta_to_its_4_nearest_P_Å": [2.439, 2.443, 2.444, 2.449, 2.451]}, "saddle": {"mean_distance_from_Ta_to_its_3_nearest_P_Å": [2.389, 2.392, 2.395, 2.397, 2.398]}, "barrier_eV": [1.926, 1.908, 1.876, 1.858, 1.827]}, "uniaxial_stress_along_[1 1 0]_unless_another_is_named": {"strain_%": [-1.0, 0.0, 1.0], "stress_GPa": [-0.94, 0.0, 0.91], "volume_change_per_unit_strain": 0.45, "lowest_form": {"direction": ["[1 0 -1]", null, "[1 -1 0]"], "mean_distance_from_Ta_to_its_4_nearest_P_Å": [2.444, 2.444, 2.445]}, "saddle": {"direction": ["[1 -1 0]", null, "[1 1 0]"], "mean_distance_from_Ta_to_its_3_nearest_P_Å": [2.394, 2.395, 2.397]}, "barrier_eV": [1.885, 1.876, 1.865]}}, "run_times": ["r²SCAN relaxation and search for lower states of the perfect supercell, in the DFT code (256 atoms): 167 s on 32 vCPUs (AMD EPYC).", "r²SCAN relaxation and search for lower states, in the DFT code (257 atoms): 1,296 s on 32 vCPUs (AMD EPYC 9755).", "r²SCAN relaxations and searches for lower states under strain of the perfect supercell, in the DFT code, 6 runs (256 atoms): 262 to 529 s each on 32 vCPUs (AMD EPYC).", "r²SCAN relaxations and searches for lower states under strain, in the DFT code (257 atoms): 7,721 s on 32 vCPUs (AMD EPYC 9755).", "r²SCAN saddle search and search for lower states, in the DFT code (257 atoms): 3,884 s on 32 vCPUs (AMD EPYC 9755).", "r²SCAN saddle searches and searches for lower states under strain, in the DFT code (257 atoms): 7,709 s on 32 vCPUs (AMD EPYC 9755).", "HSE06 relaxation and search for lower states of the perfect supercell, in the DFT code (256 atoms): 72 s on one H200.", "HSE06 relaxation and search for lower states, in the DFT code (257 atoms): 155 s on one H100.", "HSE06 saddle search and search for lower states, in the DFT code (257 atoms): 153 s on one H100.", "PBEsol relaxation and search for lower states of the perfect supercell, in the DFT code (256 atoms): 129 s on 32 vCPUs (AMD EPYC).", "PBEsol relaxation and search for lower states, in the DFT code (257 atoms): 728 s on 32 vCPUs (AMD EPYC 9755).", "PBEsol saddle search and search for lower states, in the DFT code (257 atoms): 929 s on 32 vCPUs (AMD EPYC 9755)."]}